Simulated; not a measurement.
{"property": "hyperfine couplings of a paramagnetic defect, as ESR and ENDOR would see them", "host": "zinc-blende InP", "formula": "InP", "defect": "Na on a site of In", "symbol": "Na_In", "charge": -1, "spin_S": "1/2", "method": "Every coupling is calculated by DFT, and not measured, in the plane-wave PAW program VASP 6.6.1 (a patched build), with the tensors as in Szász, Hornos, Marsman and Gali (Phys. Rev. B 88, 075202). Each is under its method's name: the screened hybrid HSE06; DD-PBE0, an unscreened hybrid with a share of 1/ε∞ = 0.103 of exact exchange (with ε∞ from r²SCAN in our DFT code); the meta-GGA r²SCAN; or the GGA PBEsol. With less exact exchange a trapped carrier tends to spread further. The cell has 216 sites, on r²SCAN's lattice from our DFT code, with one mean-value k-point, a cutoff of 400 eV and the PAW files In, Na_pv and P_GW. The starting structure and the spin came from an earlier search over sites, shapes and spins, in r²SCAN and HSE06 in our DFT code. HSE06 relaxed it at that spin, aiming at forces under 0.05 eV/Å. Each method was then made self-consistent at that one structure and spin, from HSE06's orbitals. To show the one k-point's error, which is probably smaller in the hybrids, PBEsol was also run on a 2×2×2 Monkhorst–Pack mesh. It leaves out the frozen core's polarisation at In, Na and P. No quadrupole coupling is given for In, as the field gradient there depends too much on the PAW file or on spin–orbit coupling. The calculation is scalar-relativistic, with no spin–orbit coupling, and so has no g shift and no orbital term. It has no vibrations either. Nuclear spins, moments and abundances are from EasySpin's table, after Stone (IAEA INDC(NDS)-0658 and 0650).", "lab_check": "For nuclei other than transition-metal guests' own, the method passed its check against 73 measured couplings of 45 centres: HSE06's median error in a coupling's size was 7%, with 65 within 30%. DD-PBE0's was 7%, r²SCAN's 10% and PBEsol's 19%. HSE06's median error in 16 measured quadrupole couplings' sizes was 8%, and 58 of 71 centres had the point group of their source's model. Signs weren't checked, and many of the measured values were read from abstracts or from others' tables. Another 8 measured centres have no finished calculation.", "known_error": "In tests in HSE06 on a few centres, the largest coupling of the atom with the most spin changed by up to 7% in a cell twice as large (5 centres, in SiC, AlN, Si₃N₄ and HfO₂), by up to 3% with a higher cutoff and finer grids (9 centres), and by under 1% when relaxed further (10). In the first two of those tests, weaker couplings changed by up to 11% and 6%. All of those were at the Γ point. For five more centres in smaller cells of InGaZnO₄, In₂O₃ and ZnO, three of them at a mean-value point, the higher cutoff and finer grids changed none by over 4%. In narrower gaps the spin reaches further, and the errors are larger: for Se⁺ in Si, in PBEsol, 512 sites on a mesh changed the nearest Si's coupling by about 20%, and a weaker one by over a factor of two. Each PAW file was tested on a few small radicals or free ions, against all-electron X2C in PySCF in the same functional, with the coupling's operator by our own code. Each isotope below has VASP's error in a for the worst test with s-like spin, and for the worst with pure p or d spin, whose a comes from polarisation alone, where there was such a test. Those errors are percentages of the all-electron HSE06 value, and a positive one lies on the side away from zero. With p or d spin, much of r²SCAN's and PBEsol's difference from HSE06 in a is this error in the core's treatment, so b and the atoms' spins compare the functionals more fairly. The field gradients weren't tested in that way. Quadrupole couplings of B, Zn, Ga, Ge and In may be somewhat off. Searching 47 defects again, with three times the random moves, found a state that was over 0.1 eV lower at 5 of their 154 stable charges (3%), all in oxides.", "definitions": "Couplings are for H = S·A·I, with the state's whole spin S, and include the sign of the isotope's magnetic moment. The isotropic part a is the contact term. The axial part b is half of the dipolar principal value of largest size, so an axial tensor has a + 2b along its axis and a − b across it. At g = 2, 28.0 MHz splits a line by 1 mT. Vzz is the electric field gradient's principal value of largest size, and η is |Vxx − Vyy|/|Vzz|. In the methods other than HSE06, b and Vzz are from the principal values whose axes lie nearest to HSE06's. An atom's spin is the net spin, in electrons, of all the space that is nearer to it than to any other atom, so a vacancy's is shared among its neighbours. The parts by angular momentum are those within its PAW sphere, which misses much of a diffuse orbital and can take in some of a neighbour's. Places are in Å from the defect's middle. They and the axes are in the Cartesian frame of the primitive cell below. A small v is a vacancy.", "notes": ["In PBEsol on the mesh a level is partly filled, or a filled one lies above an empty one, so there the state isn't a gapped ground state at this spin."], "structure_in_HSE06": {"in_words": "One Na lies on a 4-fold site of In, with 4 P at 2.66 to 2.79 Å.", "atoms_as_element_x_y_z_spin": ["Na 0.00 0.00 0.00 0.06", "P -1.38 1.60 -1.60 0.02", "P 1.60 1.60 1.39 0.02", "P 1.60 -1.39 -1.61 0.02", "P -1.61 -1.61 1.61 0.67"]}, "spin_on_all_atoms_by_element": {"HSE06": {"In": 0.0, "Na": 0.06, "P": 0.94}, "DD-PBE0": {"In": 0.01, "Na": 0.05, "P": 0.94}, "r²SCAN": {"In": 0.0, "Na": 0.05, "P": 0.95}, "PBEsol": {"In": 0.04, "Na": 0.04, "P": 0.92}, "PBEsol on the mesh": {"In": 0.04, "Na": 0.04, "P": 0.91}}, "isotopes": {"²³Na": {"I": "3/2", "γ/2π_MHz/T": 11.269, "Q_barn": 0.104, "natural_abundance_percent": 100.0, "tests_on_radicals": {"with s-like spin": {"all_electron_a_in_HSE06_MHz": 877, "VASP's_error_percent": {"HSE06": -3, "r²SCAN": -13, "PBEsol": -3}}}}, "³¹P": {"I": "1/2", "γ/2π_MHz/T": 17.251, "natural_abundance_percent": 100.0, "tests_on_radicals": {"with s-like spin": {"all_electron_a_in_HSE06_MHz": 1159, "VASP's_error_percent": {"HSE06": 2, "r²SCAN": -4, "PBEsol": 3}}, "with pure p spin": {"all_electron_a_in_HSE06_MHz": 131, "VASP's_error_percent": {"HSE06": 14, "r²SCAN": -21, "PBEsol": 31}}, "VASP's_error_in_b_in_HSE06_percent": -1}}, "¹¹⁵In": {"I": "9/2", "γ/2π_MHz/T": 9.386, "Q_barn": 0.77, "natural_abundance_percent": 95.71, "tests_on_radicals": {"with s-like spin": {"all_electron_a_in_HSE06_MHz": 3007, "VASP's_error_percent": {"HSE06": -1, "r²SCAN": 1, "PBEsol": 4}}, "with pure p spin": {"all_electron_a_in_HSE06_MHz": -489, "VASP's_error_percent": {"HSE06": 8, "r²SCAN": 53, "PBEsol": 2}}, "VASP's_error_in_b_in_HSE06_percent": 2}}}, "about_the_shells": "No symmetry was imposed on the runs. The approximate point group has those of the crystal's operations that keep the nearby atoms within 0.07 Å (0.2 Å in a flexible network, if its bonds match), and the main spins and their couplings within 15%, in HSE06 or on a mesh if one was run. Spins and tensors are averaged over it, since the supercell and its k-point often have less symmetry than the defect. Where they split like nuclei by more than that, the group found is too low. A shell is the nuclei of one element that lie about as far from the defect's middle and whose principal values match within about 5% of the largest, by symmetry or by chance. Its values are their mean, and its place, neighbours and axis are those of one of them. Only the defect's own atoms, those with the most spin and the most strongly coupled are given, and none that lies nearly as close to the defect's image in the next cell. The values are for one frozen structure, whose spin can be gathered on fewer atoms than ESR finds. A real centre that hops or tunnels between like distortions shows their average, and one on another of the host's sites may differ.", "approximate_point_group": "C3v", "shells": [{"nucleus": "²³Na", "count": 1, "role": "the defect's own", "place_Å": "0.00 0.00 0.00", "from_the_nearest_atom_with_the_most_spin_Å": 2.79, "neighbours": "4 P at 2.66 to 2.79 Å", "spin_on_each_atom": {"HSE06": 0.057, "DD-PBE0": 0.049, "r²SCAN": 0.05, "PBEsol": 0.041, "PBEsol on the mesh": 0.043}, "spin_in_its_sphere_in_HSE06": {"p": 0.007}, "isotropic_a_MHz": {"HSE06": 1.81, "DD-PBE0": -2.75, "r²SCAN": -0.66, "PBEsol": -1.5, "PBEsol on the mesh": -0.49}, "axial_b_MHz": {"HSE06": 6.88, "DD-PBE0": 6.27, "r²SCAN": 6.44, "PBEsol": 4.99, "PBEsol on the mesh": 4.97}, "principal_values_in_HSE06_MHz": [15.6, -5.06, -5.06], "axis_of_b_in_HSE06": "-0.58 -0.58 0.58", "quadrupole_coupling_eQVzz/h_MHz": {"HSE06": 2.83, "DD-PBE0": 2.34, "r²SCAN": 2.36, "PBEsol": 1.58, "PBEsol on the mesh": 1.62}, "η_in_HSE06": 0.0}, {"nucleus": "³¹P", "count": 1, "role": "the one with the most spin in HSE06", "place_Å": "-1.61 -1.61 1.61", "neighbours": "3 In at 2.55 to 2.56 Å and 1 Na at 2.79 Å", "spin_on_each_atom": {"HSE06": 0.668, "DD-PBE0": 0.57, "r²SCAN": 0.578, "PBEsol": 0.435, "PBEsol on the mesh": 0.44}, "spin_in_its_sphere_in_HSE06": {"s": 0.012, "p": 0.351}, "isotropic_a_MHz": {"HSE06": 118, "DD-PBE0": 77.8, "r²SCAN": 201, "PBEsol": 85.6, "PBEsol on the mesh": 85.0}, "axial_b_MHz": {"HSE06": 225, "DD-PBE0": 194, "r²SCAN": 193, "PBEsol": 147, "PBEsol on the mesh": 148}, "principal_values_in_HSE06_MHz": [569, -108, -108], "axis_of_b_in_HSE06": "-0.58 -0.58 0.58"}, {"nucleus": "¹¹⁵In", "count": 3, "place_Å": "-2.89 -2.89 -0.20", "from_the_nearest_atom_with_the_most_spin_Å": 2.56, "neighbours": "4 P at 2.55 to 2.57 Å", "spin_on_each_atom": {"HSE06": -0.005, "DD-PBE0": -0.003, "r²SCAN": -0.005, "PBEsol": 0.001, "PBEsol on the mesh": 0.001}, "spin_in_its_sphere_in_HSE06": {"s": -0.005, "p": -0.012, "d": 0.009}, "isotropic_a_MHz": {"HSE06": -103, "DD-PBE0": -87.9, "r²SCAN": -83.4, "PBEsol": -65.8, "PBEsol on the mesh": -65.0}, "axial_b_MHz": {"HSE06": -2.75, "DD-PBE0": -2.68, "r²SCAN": -3.51, "PBEsol": -2.19, "PBEsol on the mesh": -2.09}, "principal_values_in_HSE06_MHz": [-109, -102, -98.9], "axis_of_b_in_HSE06": "0.23 0.23 0.94"}, {"nucleus": "³¹P", "count": 3, "place_Å": "-1.36 -4.34 4.33", "from_the_nearest_atom_with_the_most_spin_Å": 3.86, "neighbours": "4 In at 2.56 Å", "spin_on_each_atom": {"HSE06": 0.048, "DD-PBE0": 0.052, "r²SCAN": 0.051, "PBEsol": 0.049, "PBEsol on the mesh": 0.048}, "spin_in_its_sphere_in_HSE06": {"s": 0.002, "p": 0.028}, "isotropic_a_MHz": {"HSE06": 28.4, "DD-PBE0": 21.9, "r²SCAN": 34.5, "PBEsol": 22.7, "PBEsol on the mesh": 23.7}, "axial_b_MHz": {"HSE06": 18.6, "DD-PBE0": 19.8, "r²SCAN": 19.4, "PBEsol": 18.4, "PBEsol on the mesh": 17.6}, "principal_values_in_HSE06_MHz": [65.7, 10.2, 9.42], "axis_of_b_in_HSE06": "-0.31 -0.67 0.67"}, {"nucleus": "³¹P", "count": 3, "place_Å": "-1.38 1.60 -1.60", "from_the_nearest_atom_with_the_most_spin_Å": 4.55, "neighbours": "3 In at 2.50 to 2.51 Å and 1 Na at 2.66 Å", "spin_on_each_atom": {"HSE06": 0.017, "DD-PBE0": 0.022, "r²SCAN": 0.023, "PBEsol": 0.027, "PBEsol on the mesh": 0.029}, "spin_in_its_sphere_in_HSE06": {"s": 0.001, "p": 0.009}, "isotropic_a_MHz": {"HSE06": 12.5, "DD-PBE0": 10.3, "r²SCAN": 15.0, "PBEsol": 10.3, "PBEsol on the mesh": 12.9}, "axial_b_MHz": {"HSE06": 6.3, "DD-PBE0": 8.26, "r²SCAN": 8.19, "PBEsol": 9.39, "PBEsol on the mesh": 9.27}, "principal_values_in_HSE06_MHz": [25.1, 6.37, 6.07], "axis_of_b_in_HSE06": "0.17 -0.70 0.70"}, {"nucleus": "¹¹⁵In", "count": 3, "place_Å": "-5.79 -2.83 2.82", "from_the_nearest_atom_with_the_most_spin_Å": 4.52, "neighbours": "4 P at 2.55 to 2.56 Å", "spin_on_each_atom": {"HSE06": -0.002, "DD-PBE0": -0.001, "r²SCAN": -0.002, "PBEsol": -0.001, "PBEsol on the mesh": -0.001}, "spin_in_its_sphere_in_HSE06": {"s": -0.001, "p": -0.002, "d": 0.001}, "isotropic_a_MHz": {"HSE06": -15.2, "DD-PBE0": -16.1, "r²SCAN": -16.8, "PBEsol": -15.3, "PBEsol on the mesh": -14.6}, "axial_b_MHz": {"HSE06": -0.43, "DD-PBE0": -0.41, "r²SCAN": -0.64, "PBEsol": -0.41, "PBEsol on the mesh": -0.39}, "principal_values_in_HSE06_MHz": [-16.0, -14.9, -14.6], "axis_of_b_in_HSE06": "0.00 0.71 0.71"}, {"nucleus": "¹¹⁵In", "count": 3, "place_Å": "-5.80 -5.80 -0.14", "from_the_nearest_atom_with_the_most_spin_Å": 6.18, "neighbours": "4 P at 2.55 to 2.56 Å", "spin_on_each_atom": {"HSE06": 0.006, "DD-PBE0": 0.006, "r²SCAN": 0.006, "PBEsol": 0.006, "PBEsol on the mesh": 0.006}, "spin_in_its_sphere_in_HSE06": {"p": 0.007, "d": 0.002}, "isotropic_a_MHz": {"HSE06": -0.65, "DD-PBE0": -3.57, "r²SCAN": -3.8, "PBEsol": -0.66, "PBEsol on the mesh": 2.3}, "axial_b_MHz": {"HSE06": 4.16, "DD-PBE0": 4.08, "r²SCAN": 3.99, "PBEsol": 3.61, "PBEsol on the mesh": 3.63}, "principal_values_in_HSE06_MHz": [7.66, -5.12, -4.5], "axis_of_b_in_HSE06": "0.57 0.57 0.60"}, {"nucleus": "¹¹⁵In", "count": 6, "place_Å": "3.08 -2.82 -0.19", "from_the_nearest_atom_with_the_most_spin_Å": 5.17, "neighbours": "4 P at 2.50 to 2.58 Å", "spin_on_each_atom": {"HSE06": -0.001, "DD-PBE0": 0.0, "r²SCAN": -0.001, "PBEsol": 0.0, "PBEsol on the mesh": 0.0}, "isotropic_a_MHz": {"HSE06": -6.02, "DD-PBE0": -7.43, "r²SCAN": -8.04, "PBEsol": -7.85, "PBEsol on the mesh": -8.06}, "axial_b_MHz": {"HSE06": -0.21, "DD-PBE0": -0.22, "r²SCAN": -0.27, "PBEsol": -0.25, "PBEsol on the mesh": -0.23}, "principal_values_in_HSE06_MHz": [-6.44, -5.95, -5.67], "axis_of_b_in_HSE06": "0.13 -0.48 0.87"}], "agreement_between_methods": {"about": "Each is against HSE06. The overlap is 1 − Σ|s − s′|/Σ(|s| + |s′|) over all atoms, and is 1 where their spins are the same. The counts and the mean are over the shells above that have a principal value of 5 MHz or more in HSE06, and the mean is of the changes' sizes, in the principal value whose axis lies nearest to that of HSE06's largest.", "DD-PBE0": {"overlap_of_the_atoms'_spins": 0.9, "shells_with_the_same_sign_of_a": "7 of 8", "same_strongest_shell": true, "mean_change_in_the_largest_principal_value_percent": 19}, "r²SCAN": {"overlap_of_the_atoms'_spins": 0.9, "shells_with_the_same_sign_of_a": "7 of 8", "same_strongest_shell": true, "mean_change_in_the_largest_principal_value_percent": 21}, "PBEsol": {"overlap_of_the_atoms'_spins": 0.76, "shells_with_the_same_sign_of_a": "7 of 8", "same_strongest_shell": true, "mean_change_in_the_largest_principal_value_percent": 23}}, "host_crystal": {"space_group": "F-43m", "primitive_cell_Å": ["2.9534 -2.9534 0.0000", "-2.9534 0.0000 -2.9533", "2.9534 2.9534 0.0000"], "supercell_matrix": [[-3, -6, -3], [-3, 0, 3], [-3, 0, -3]], "nearest_image_Å": 17.7}, "run_times": ["a rough start in PBEsol or PBEsol+U, an HSE06 relaxation, and the couplings in HSE06 and then in the three other methods, and in PBEsol on a mesh, in VASP (216 atoms): 13,233 s on 32 vCPUs (AMD EPYC)."]}